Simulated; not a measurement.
{"title": "A matched pair for the selective deposition of HfO₂: Hf(NMe₂)₄, with triazole as the inhibitor, on Cu(111) and on SiO₂", "precursor": "Hf(NMe₂)₄ [tetrakis(dimethylamido)hafnium]", "inhibitor": "triazole [1,2,4-triazole]", "co-reactant": "H₂O [water]", "series": ["Selective deposition: Hf(NMe₂)₄ [tetrakis(dimethylamido)hafnium], after each inhibitor, on two surfaces. The first is bare Cu(111), and the second is amorphous SiO₂ with 4.1 OH per nm²"], "method": "Plane-wave PAW DFT, on periodic slabs. Learned potentials quenched any glass and proposed the poses and paths, and r²SCAN+rVV10 refined the lowest, so it gives the structures, bond lengths and charges. The other functionals' energies are single points on those structures, with hybrids only where the slab has a gap. A lower pose or path may exist, and only a few sorts of first reaction were searched. On a layer those were up to three sorts at what is left of the surface, and one attack on the inhibitor.", "known_errors": "Such calculations failed our test of whether they predict a measured selectivity. A kinetic rule, which we fixed beforehand, turned their energies into a call of growth on one surface, on the other, or with no selectivity. It was right for 22 of 50 published cases (44%), where always saying “no selectivity” is right for 25. Of the 25 selective cases it got 6 and had 3 backwards, and it called 9 of the other 25 selective. Where all the functionals agreed it was right for 19 of 38. On 24 further cases it got 11, as does that same guess. This tests the slabs, the energies and that rule together, and says nothing of any one energy's accuracy. The simpler comparisons of rates that are given here weren't tested themselves, and neither they nor the methods' agreement should be read as a forecast of whether or where a film grows. Each surface is one small, ideal patch, which is taken to stay as it is. A rate is that of the most reactive site that was found, however scarce, so a face with few such sites can seem as reactive as one with many. Steps, grain boundaries, dirt, later reactions, the precursor's decomposition in the gas and the growth of nuclei are left out, so a ratio of first steps' rates isn't a film's selectivity. This method's transition states missed our check against measurements: r²SCAN+rVV10 put 18 of 19, mostly of small molecules on silicon and metals, lower against the gas than experiments do, and was off by 0.38 eV on average (76% of their mean size, or 3.7 decades in a rate at 250 °C), and rev-vdW-DF2 by 0.30 eV (59%). A second check judged r²SCAN+rVV10's mean errors by pass marks that we fixed beforehand. Its measurements are mostly of small molecules, and its desorptions mostly of weakly bound ones, near 200 K. The 55 free-energy barriers to desorption from metals were 22% off, mostly too high, which passes, but is no better than guessing one value for all (rev-vdW-DF2 was 30% off, mostly too low, and misses). Without Au and Ag r²SCAN+rVV10's error is 32%, which would miss. The 31 on bare oxides and graphite were 18% off, which passes (rev-vdW-DF2 was 29% off, and misses). The 20 prefactors of desorption were 1.5 decades off, mostly too high, which only just passes, but is no better than guessing one value for all. The 16 free-energy barriers to a first reaction on metals were 26% off, mostly too low, which misses (rev-vdW-DF2 was 26% off, mostly too low, and misses). The 14 free-energy barriers to a layer's decomposition on metals were 51% off, mostly too high, which misses, and is no better than guessing one value for all (rev-vdW-DF2 was 50% off, and misses). The worst was four times too high, in a perfect layer that left its fragments no free site, and 3 more layers gave no value. The 10 chances that a precursor reacts at a collision were 4.2 decades off, too high in 8, which misses, and is no better than guessing one value for all (rev-vdW-DF2 was 4.0 decades off, too high in 8, and misses). About half of those references are our estimates from the dose that saturates a face, whereas the calculation is for its best site. The 12 chances that H₂ or CH₄ reacts at a collision with a metal were 1.6 decades off, too high in 12, which passes (rev-vdW-DF2 was 1.0 decades off, too high in 10, and passes). The 43 full layers' densities were 27% off, which misses. On metals the outcome was right for 42 of 43 molecules that react on heating, and 18 of 27 that leave whole, which misses. Another 5 of its slowest cases hadn't ended. No rate was checked for a precursor of Mo, Ru or Hf, on a native oxide, or for any precursor on a layer. The SiO₂ slab isn't in its lowest form. The values here count from the slab as it was prepared, unless they say otherwise.", "definitions": "Energies are electronic ones, in eV, with no zero-point term. A binding energy, a top and a reaction energy count from the surface and the molecule apart, and are negative where they lie lower. A reaction's top is its highest saddle, or what stands in for one, and its products may lie higher still. Its barrier is that top above the whole molecule's bound state, as it's given. No barrier was searched between that state and the gas or a path's start, so the desorption barrier is taken as the binding's size. A reaction's values are those of the site where its path was followed, and its product may lie lower at another. A table of the fastest reaction's rates takes each method's own fastest at each temperature. But on a layer each reaction's way in from the gas was followed too, and gives the top where it's the harder step. A layer's loss counts from the intact layer, with any co-reactant apart. It's that of one of the better-held molecules, so a weaker one may go sooner, and the last ones later. A method that has no value for it is given r²SCAN+rVV10's in the fates. Those and the uptakes are a freshly dosed layer's, before any co-reactant. A star marks what is bound to the surface, and ·H a molecule or ligand that has taken up a hydrogen.", "rates": {"about": "Rates are by transition-state theory, from each named method's energies on r²SCAN+rVV10's structures, with a value for each temperature. The spread is the range of the methods' logarithms. rev-vdW-DF2 and optB88-vdW are close kin, so their agreement shows little. Gases are ideal, with their translation, rigid rotation, symmetry number and spin. Calculated vibrations are r²SCAN+rVV10's harmonic ones, of the whole molecule and of the surface's light atoms that it engages. A small imaginary one counts as real, and any under 50 cm⁻¹ is raised to that. Estimated vibrations come from a rule of ours, which turns a gas's rigid motions into soft vibrations and is fitted to calculated ones, so their prefactors are only typical ones. On 919 calculated states, most of them outside that fit, it misses the free energy's thermal part by 12% on average (about 13-fold in a rate at 280 °C), and by far more with bulky ligands, so it's shifted to match a like calculated state where there is one. For a bulky precursor that is bonded or reacting on an insulator's layer, that shift instead comes from fits of ours to how tightly its structure is held, made on about 4,000 calculated states. With each face left out in turn, they miss those states' thermal part by 5% on average (about threefold in a rate at 250 °C). They're less sure in the most crowded states, and at a top that is no saddle. On a conductor's layer the same fits are used, and are less sure, since they were made on insulators. They're corrected there by half of their mean miss on the clean face, for that precursor or else for others. Every site is taken to cover 0.2 nm², to match the calculated one, to ignore its neighbours and to trap each molecule that strikes it while it's empty. Desorption follows from that by detailed balance. “At once” marks a constant over kT/h, about 10¹³ s⁻¹, where this theory fails and no spread is given. A reaction's rate is how fast an unreacted site is converted for good, if that were its only reaction. A product can fall back until its by-product leaves, or until a further step uses it up, which is assumed to take a second. Only the time that a site spends unreacted is counted, so a rate can exceed that step's. A layer's group that leaves as a molecule counts as lost only once it's in the gas. An H atom that splits off an arriving molecule on a metal is assumed not to return. The rate includes the wait for a molecule, so it can't exceed the collisions, and methods that all reach that limit may still differ on the barrier. Tunnelling, other conformers and a weakly bound molecule's free gliding are left out, so the spread isn't the whole error. These are single steps on an ideal face, and not rates of growth.", "celsius": [150, 250, 350], "pressures_Pa": {"inhibitor": 100, "co-reactant": 100}}, "surfaces": {"Cu(111)": {"is": "bare Cu(111)", "work_function_eV": {"r²SCAN+rVV10": 4.93}}, "SiO₂": {"is": "amorphous SiO₂ with 4.1 OH per nm²", "note": "This is one patch of 1.5 nm² of one glass, whose sites differ from each other and from other patches'. It has strained small rings, and hollows about 5 Å deep.", "slab's_band_edges_from_the_vacuum_eV": {"r²SCAN+rVV10": {"highest_filled": -8.15, "lowest_empty": -1.93}, "HSE06-D3(BJ)": {"highest_filled": -9.09, "lowest_empty": -1.75}}}}, "precursor_on_the_clean_surfaces": {"Cu(111)": "It isn't given here.", "SiO₂": "It isn't given here."}, "inhibitor_on_the_clean_surfaces": {"Cu(111)": {"cell": "0.88 nm², 64 atoms before the gas, 4×4 k-points and 510 eV", "whole_molecule": {"held_by": "1 bond between its N and the face's Cu", "shortest_distances_Å": {"its N to the face's Cu": 2.02}, "bader_charge_of_the_bound_molecule_e": 0.04, "binding_energy_eV": {"r²SCAN+rVV10": -0.95, "rev-vdW-DF2": -0.75, "optB88-vdW": -0.8, "spread": "0.20 eV (21%)"}, "vibrations": "calculated", "desorption": {"log10_prefactor_per_second_at_250_C": 16.5, "log10_rate_constant_per_second": {"r²SCAN+rVV10": [6.3, 8.3, 9.6], "rev-vdW-DF2": [8.7, 10.2, 11.2], "optB88-vdW": [8.1, 9.7, 10.8], "spread": [2.4, 1.9, 1.6]}}}, "fastest_reaction_by_r²SCAN+rVV10_at_250_C": {"equation": "triazole → C₂H₂N₃* + H*, by N–H scission", "doubts": ["Some of these results are doubtful; see the notes after them."], "sort": "scission of its N–H bond", "lengths_at_its_top_Å": {"N–H, parting": 1.47}, "bader_charge_of_the_gas's_atoms_at_its_end_e": -0.87, "reaction_energy_eV": {"r²SCAN+rVV10": -1.24, "rev-vdW-DF2": -0.82, "optB88-vdW": -0.85, "spread": "0.42 eV (34%)"}, "vibrations": "calculated", "log10_prefactor_per_second_at_250_C": 13.0, "notes_on_the_results": {"doubts": ["By r²SCAN+rVV10 at 250 °C its H could return within a second, so its rate holds only if that H is carried off."]}}, "other_reactions": [{"equation": "triazole → C₂H₂N₃* + H*, by C–H scission", "r²SCAN+rVV10": {"reaction_energy_eV": -0.9}}, {"equation": "triazole → C₂H₃N₃*, with its ring open", "doubts": ["Some of these results are doubtful; see the notes after them."], "r²SCAN+rVV10": {"reaction_energy_eV": -1.31}, "notes_on_the_results": {"doubts": ["Its reaction energy is that of a lower form of the product, to which no way was calculated."]}}]}, "SiO₂": {"cell": "1.45 nm², 101 atoms before the gas, 1×1 k-points and 540 eV", "whole_molecule": {"held_by": "2 hydrogen bonds between its N and the face's H and 1 hydrogen bond between its H and the face's O", "shortest_distances_Å": {"its N to the face's H": 1.81, "its H to the face's O": 1.92}, "bader_charge_of_the_bound_molecule_e": 0.07, "binding_energy_eV": {"r²SCAN+rVV10": -1.26, "rev-vdW-DF2": -1.18, "optB88-vdW": -1.33, "HSE06-D3(BJ)": -1.24, "ωB97M-V": -1.26, "spread": "0.15 eV (12%)"}, "vibrations": "calculated", "desorption": {"log10_prefactor_per_second_at_250_C": 17.3, "log10_rate_constant_per_second": {"r²SCAN+rVV10": [3.5, 6.2, 7.9], "rev-vdW-DF2": [4.5, 6.9, 8.6], "optB88-vdW": [2.6, 5.4], "HSE06-D3(BJ)": [3.8, 6.4, 8.1], "ωB97M-V": [3.5, 6.2, 8.0]}}}, "fastest_reaction_by_r²SCAN+rVV10_at_250_C": {"equation": "OH* + triazole → C₂H₂N₃* + H₂O", "sort": "condensation of its N–H with the face's O–H group", "lengths_at_its_top_Å": {"N–H, parting": 1.01, "Si–O, parting": 1.68, "H–O, forming": 2.32, "Si–N, forming": 2.07}, "reaction_energy_with_the_by_product_in_the_gas_eV": {"r²SCAN+rVV10": 0.5, "rev-vdW-DF2": 0.46, "optB88-vdW": 0.4, "HSE06-D3(BJ)": 0.43, "ωB97M-V": 0.46, "spread": "0.10 eV (20%)"}, "desorption_barrier_of_the_by_product_eV": {"r²SCAN+rVV10": 0.73, "rev-vdW-DF2": 0.71, "optB88-vdW": 0.74, "HSE06-D3(BJ)": 0.73, "ωB97M-V": 0.67, "spread": "0.07 eV (10%)"}, "vibrations": "calculated", "log10_prefactor_per_second_at_250_C": 11.4}, "other_reactions": [{"equation": "triazole → C₂H₂N₃* + H*, by N–H scission, opening one of the face's Si–O bonds", "r²SCAN+rVV10": {"reaction_energy_eV": -0.12}, "notes_on_the_results": {"doubts": ["At 250 °C its product mostly falls back."]}}]}}, "inhibitor_layers": {"Cu(111)": {"form": "a layer of C₂H₂N₃ from triazole, held by N–Cu bonds (triazole → C₂H₂N₃* + ½ H₂)", "molecules_in_the_cell": 8, "molecules_per_nm2": 5.4, "height_Å": 3.9, "bonds_to_the_face": {"N–Cu": {"for_each_molecule": 2.4, "mean_Å": 2.02}}, "share_of_the_face_hidden_from_above": 0.95, "widest_opening_from_above_Å": 0.9, "widest_opening_with_one_missing_Å": 1.5, "energy_of_adding_the_first_eV": {"r²SCAN+rVV10": -0.91, "rev-vdW-DF2": -0.66, "optB88-vdW": -0.74, "spread": "0.25 eV (27%)"}, "loss_by_H₂O": {"equation": "C₂H₂N₃* + H₂O → triazole + OH*", "doubts": ["An estimate of a top's vibrations is raised by 0.13 eV at 500 K, which is the median excess of the calculated ones in like losses.", "Some of these results are doubtful; see the notes after them."], "reaction_energy_with_the_by_product_in_the_gas_eV": {"r²SCAN+rVV10": 0.63, "rev-vdW-DF2": 0.47, "optB88-vdW": 0.52, "spread": "0.16 eV (25%)"}, "vibrations": "calculated and estimated", "log10_rate_per_molecule_per_second": {"r²SCAN+rVV10": [0.1, 1.4, 2.2], "rev-vdW-DF2": [0.9, 1.6], "optB88-vdW": [1.2, 1.7, 2.0]}, "notes_on_the_results": {"doubts": ["A constrained structure stands in for its transition state, so its rate is rough.", "This is of H₂O's binding. The face has rearranged under the bound molecule, in that 2 of its Cu–N bonds parted. The binding includes that, and no barrier to it was searched for.", "The layer is crowded, in that its weakest molecule gains 0.3 eV less than a lone one in r²SCAN+rVV10. Any one molecule's loss can relieve that, so a fast loss may only thin the layer."]}}}, "SiO₂": {"form": "a layer of C₂H₂N₃ from triazole, held by N–Si bonds, in place of some of the face's OH (triazole + OH* → C₂H₂N₃* + H₂O)", "molecules_in_the_cell": 5, "molecules_per_nm2": 3.4, "height_Å": 2.0, "bonds_to_the_face": {"N–Si": {"for_each_molecule": 1.0, "mean_Å": 1.75}}, "hydrogen_bonds": {"the face's O–H to its N": {"for_each_molecule": 0.2, "mean_Å": 1.77}}, "share_of_the_face_hidden_from_above": 0.66, "widest_opening_from_above_Å": 3.5, "widest_opening_with_one_missing_Å": 3.4, "face's_protons_left_in_the_cell": {"O–H": 1}, "energy_of_adding_the_first_eV": {"r²SCAN+rVV10": 0.08, "rev-vdW-DF2": 0.05, "optB88-vdW": -0.01, "HSE06-D3(BJ)": 0.02, "ωB97M-V": 0.09, "spread": "0.10 eV"}, "loss_by_heat": {"equation": "C₂H₂N₃* + H* → triazole", "doubts": ["Some of these results are doubtful; see the notes after them."], "reaction_energy_with_the_by_product_in_the_gas_eV": {"r²SCAN+rVV10": 2.02, "rev-vdW-DF2": 1.86, "optB88-vdW": 2.08, "HSE06-D3(BJ)": 1.97, "ωB97M-V": 2.05, "spread": "0.22 eV (11%)"}, "vibrations": "calculated", "log10_rate_per_molecule_per_second": {"r²SCAN+rVV10": [-5.5, -1.1, 1.9], "rev-vdW-DF2": [-3.6, 0.4, 3.2], "optB88-vdW": [-6.2, -1.7, 1.4], "HSE06-D3(BJ)": [-4.9, -0.6, 2.3], "ωB97M-V": [-5.9, -1.4, 1.6], "spread": [2.6, 2.1, 1.8]}, "notes_on_the_results": {"doubts": ["Another proposed path, which might be lower, came to nothing in DFT.", "The step C₂H₂N₃* + H* → triazole uses up a cell's 1 remaining acidic H, so by itself it can take at most 1 of its 5 molecules, and only thins the layer.", "The layer is crowded, in that its weakest molecule gains 0.6 eV less than a lone one in r²SCAN+rVV10. Any one molecule's loss can relieve that, so a fast loss may only thin the layer."]}}, "notes_on_the_results": {"doubts": ["By r²SCAN+rVV10 this form wouldn't be taken up in 100 s at 100 Pa and then stay for a second, between 100 and 300 °C, so the layer may not form.", "At 200 °C, with the inhibitor at 100 Pa and what it gives off at 0.1 Pa, this layer's free energy is about 1.7 eV a cell above that of a layer of 1 molecule, by r²SCAN+rVV10 and a lone molecule's thermal terms. So it would fill only with more of the inhibitor, or less of that gas."]}}}, "precursor_on_a_full_layer": {"Cu(111)": {"cell": "1.48 nm², with 164 atoms in the slab and its layer, 2×2 k-points and a cutoff of 510 eV", "not_searched": ["No further reaction was searched, since in the learned potential the precursor reacts freely with the face itself."], "whole_molecule": {"held_by": "bonding of its Hf to an inhibitor's N", "shortest_distances_Å": {"its Hf to an inhibitor's N": 2.33}, "height_of_its_Hf_above_the_undisturbed_layer's_highest_heavy_atom_Å": 1.9, "bader_charge_of_the_bound_molecule_e": 0.81, "binding_energy_eV": {"rev-vdW-DF2": -1.78, "optB88-vdW": -2.2}, "vibrations": "estimated", "desorption": {"log10_prefactor_per_second_at_250_C": 22.7, "log10_rate_constant_per_second": {"r²SCAN+rVV10": [0.0], "rev-vdW-DF2": [6.0, 8.7], "optB88-vdW": [-3.0, 5.3]}}}, "fastest_reaction_by_r²SCAN+rVV10_at_250_C": {"equation": "Hf(NMe₂)₄ → C₈H₂₃HfN₄* + H*, by C–H scission", "doubts": ["Some of these results are doubtful; see the notes after them."], "sort": "scission of one of its C–H bonds", "lengths_at_its_top_Å": {"C–H, parting": 1.61}, "reaction_energy_eV": {"r²SCAN+rVV10": -2.06, "rev-vdW-DF2": -1.73, "optB88-vdW": -2.12, "spread": "0.39 eV (19%)"}, "vibrations": "estimated", "log10_prefactor_per_second_at_250_C": 13.7, "notes_on_the_results": {"doubts": ["The search moved inhibitors by up to 1.8 Å across the face, and the energies include that. No barrier to those moves was calculated, so the layer may block more than this shows."]}}}, "SiO₂": {"note": "These take the layer as given, though r²SCAN+rVV10 doesn't show it to stay at 150 or 250 or 350 °C.", "cell": "1.45 nm², with 126 atoms in the slab and its layer, 1×1 k-points and a cutoff of 540 eV", "whole_molecule": {"held_by": "bonding of its Hf to an inhibitor's N", "shortest_distances_Å": {"its Hf to an inhibitor's N": 2.48}, "height_of_its_Hf_above_the_undisturbed_layer's_highest_heavy_atom_Å": 0.7, "bader_charge_of_the_bound_molecule_e": 0.02, "binding_energy_eV": {"r²SCAN+rVV10": -1.06, "rev-vdW-DF2": -0.87, "optB88-vdW": -1.27, "HSE06-D3(BJ)": -0.98, "ωB97M-V": -1.19, "spread": "0.40 eV (38%)"}, "vibrations": "estimated", "desorption": {"log10_prefactor_per_second_at_250_C": 21.6, "log10_rate_constant_per_second": {"r²SCAN+rVV10": [10.1, 12.3, "at once"], "rev-vdW-DF2": [12.4, "at once", "at once"], "optB88-vdW": [7.6, 10.3, 12.1], "HSE06-D3(BJ)": [11.1, "at once", "at once"], "ωB97M-V": [8.6, 11.1, 12.7], "spread": [4.8, null, null]}}}, "fastest_reaction_by_r²SCAN+rVV10_at_250_C": {"equation": "O–H* + Hf(NMe₂)₄ → O–Hf(NMe₂)₃* + HNMe₂, where the product has changes beyond this equation (1 C–N bond formed with an inhibitor's C)", "doubts": ["Some of these results are doubtful; see the notes after them."], "sort": "exchange of its NMe₂ with the face's O–H", "lengths_at_its_top_Å": {"O–H, parting": 0.98, "H–N, forming": 2.24, "Hf–O, forming": 3.86}, "reaction_energy_with_the_by_product_in_the_gas_eV": {"r²SCAN+rVV10": -1.55, "rev-vdW-DF2": -1.26, "optB88-vdW": -1.47, "HSE06-D3(BJ)": -1.49, "ωB97M-V": -1.81, "spread": "0.55 eV (35%)"}, "desorption_barrier_of_the_by_product_eV": {"r²SCAN+rVV10": 0.47, "rev-vdW-DF2": 0.41, "optB88-vdW": 0.58, "HSE06-D3(BJ)": 0.44, "ωB97M-V": 0.5, "spread": "0.17 eV (36%)"}, "vibrations": "calculated and estimated", "log10_prefactor_per_second_at_250_C": 12.8, "notes_on_the_results": {"doubts": ["Its saddle wasn't followed down to the reactants and the products.", "Other bonds changed too, or an inhibitor was pushed up, and the energies include that."]}}}}, "precursor_on_a_layer_with_one_molecule_missing": {"Cu(111)": {"cell": "1.48 nm², with 157 atoms in the slab and its layer, 2×2 k-points and a cutoff of 510 eV", "doubts": ["Some of these results are doubtful; see the notes after them."], "not_searched": ["No further reaction was searched, since in the learned potential the precursor reacts freely with the face itself."], "whole_molecule": {"held_by": "bonding of its Hf to an inhibitor's N", "shortest_distances_Å": {"its Hf to an inhibitor's N": 2.41}, "height_of_its_Hf_above_the_undisturbed_layer's_highest_heavy_atom_Å": 1.4, "bader_charge_of_the_bound_molecule_e": 0.67, "binding_energy_eV": {"r²SCAN+rVV10": -1.58, "rev-vdW-DF2": -1.24, "optB88-vdW": -1.66, "spread": "0.42 eV (27%)"}, "vibrations": "estimated", "desorption": {"log10_prefactor_per_second_at_250_C": 22.2, "log10_rate_constant_per_second": {"r²SCAN+rVV10": [3.7, 9.6], "rev-vdW-DF2": [7.7, 10.5, 12.4], "optB88-vdW": [2.7, 6.4, 9.0]}}}, "fastest_reaction_by_r²SCAN+rVV10_at_250_C": {"equation": "Hf(NMe₂)₄ → C₈H₂₃HfN₄* + H*, by C–H scission", "doubts": ["Some of these results are doubtful; see the notes after them."], "sort": "scission of one of its C–H bonds", "lengths_at_its_top_Å": {"C–H, parting": 1.51}, "reaction_energy_eV": {"r²SCAN+rVV10": -2.04, "rev-vdW-DF2": -1.63, "optB88-vdW": -2.04, "spread": "0.41 eV (20%)"}, "vibrations": "estimated", "log10_prefactor_per_second_at_250_C": 13.2, "notes_on_the_results": {"doubts": ["By r²SCAN+rVV10 at 250 °C its H could return within a second, so its rate holds only if that H is carried off.", "The search moved inhibitors by up to 2.0 Å across the face, and the energies include that. No barrier to those moves was calculated, so the layer may block more than this shows."]}}, "notes_on_the_results": {"doubts": ["The search moved inhibitors by up to 2.0 Å across the face, and the energies include that. No barrier to those moves was calculated, so the layer may block more than this shows.", "The precursor binds less strongly here than on the full layer. That layer's pose was tried here too, less the missing molecule, and did worse than there."]}}, "SiO₂": {"note": "These take the layer as given, though r²SCAN+rVV10 doesn't show it to stay at 150 or 250 or 350 °C.", "cell": "1.45 nm², with 121 atoms in the slab and its layer, 1×1 k-points and a cutoff of 540 eV", "whole_molecule": {"held_by": "bonding of its Hf to an inhibitor's N", "shortest_distances_Å": {"its Hf to an inhibitor's N": 2.54}, "height_of_its_Hf_above_the_undisturbed_layer's_highest_heavy_atom_Å": 0.6, "bader_charge_of_the_bound_molecule_e": 0.02, "binding_energy_eV": {"r²SCAN+rVV10": -1.2, "rev-vdW-DF2": -0.96, "optB88-vdW": -1.33, "HSE06-D3(BJ)": -1.06}, "vibrations": "estimated", "desorption": {"log10_prefactor_per_second_at_250_C": 21.9, "log10_rate_constant_per_second": {"r²SCAN+rVV10": [8.7, 11.2, 12.9], "rev-vdW-DF2": [11.5, "at once", "at once"], "optB88-vdW": [7.1, 11.9], "HSE06-D3(BJ)": [10.3, 12.6, "at once"], "ωB97M-V": [7.5, 10.3, 12.1]}}}, "other_reactions": [{"equation": "[C₂H₂N₃]* + Hf(NMe₂)₄ → NMe₂* + [C₂H₂N₃]Hf(NMe₂)₃, where the inhibitor's group is in square brackets", "r²SCAN+rVV10": {"reaction_energy_with_the_by_product_in_the_gas_eV": -0.82}}]}}, "comparison": {"about": "These are calculated steps on ideal slabs, and no forecast of whether or where a film grows, even where the methods agree. A rule that we built on such steps called 22 of 50 published cases of selective deposition rightly (44%), where always saying “no selectivity” gets 25. What follows comes from the same states as the rates above. The precursor's uptake is how often an empty site gains it for at least a second. Where the bound molecule stays that long, every collision is assumed to count, less any that a calculated saddle before that state turns back. Otherwise it's the collisions times the chance of its likeliest reaction that leaves its central atom there. It has a range where a product can fall back or carry that atom off, or where the whole molecule, if it ignored its neighbours, would fill most sites but leaves within a second, as the further step that uses that state up takes a second or no time. Where r²SCAN+rVV10 has a by-product leave within that second, its calculated exit is the further step, and gives no range. By our own criterion the inhibitor stays where a lone molecule takes the layer's form within 100 s at 100 Pa, and then can't return to the gas within a second. A form that loses an H to a metal, or an acidic one to a bare metallic nitride's N or a metal's adsorbed O (whose hop to the metal is assumed), stays instead unless it's over 0.2 eV uphill in free energy, with that H adsorbed or gone as H₂ at 0.1 Pa, and always where we lack the H's energy. The layer is then taken to be complete, unless heat removes one of its molecules, or takes one over the top of a scission on a metal (other than a β hydrogen's), within a second, which may only thin it, and the precursor then has no rate. Nor has it where a form that wouldn't last crosses such a top, or loses one of two fragments other than H, sooner than it returns to the gas. Otherwise, where no form stays the surface is taken to be clean, though a few molecules may still break there, and where only another form does, whose layer wasn't calculated, the precursor has no rate. A layer is full by our own cut-off on what a further molecule gains, and a missing molecule's site is as it was before the inhibitor came. Further bonds, cross-links and reactions of a molecule's leftover ligands are left out, and only a few sorts of loss were searched. A form that has given off a by-product is assumed not to return, though on a hydroxylated oxide it might, by taking a neighbouring OH's proton.", "the_inhibitor's_fate": {"Cu(111)": {"note": "These leave out its decomposition, which has no calculated rate.", "r²SCAN+rVV10": ["stays unless it decomposes", "stays unless it decomposes", "stays unless it decomposes"], "rev-vdW-DF2": ["stays but may not fill its layer", "stays but may not fill its layer", "stays but may not fill its layer"], "optB88-vdW": ["stays unless it decomposes", "stays but may not fill its layer", "stays but may not fill its layer"]}, "SiO₂": {"r²SCAN+rVV10": ["reacts too slowly to stay", "reacts too slowly to stay", "reacts too slowly to stay"], "rev-vdW-DF2": ["reacts too slowly to stay", "reacts too slowly to stay", "reacts too slowly to stay"], "optB88-vdW": ["reacts too slowly to stay", "reacts too slowly to stay", "is thinned by heat"], "HSE06-D3(BJ)": ["reacts too slowly to stay", "reacts too slowly to stay", "reacts too slowly to stay"], "ωB97M-V": ["reacts too slowly to stay", "reacts too slowly to stay", "reacts too slowly to stay"]}}, "at_250_C": {"the inhibitor": "By r²SCAN+rVV10, on Cu(111) the inhibitor stays unless it decomposes, and on SiO₂ it reacts too slowly to stay. On Cu(111) the layer's form lasts only if the H that it loses is carried off. On Cu(111) H₂O removes a better-held molecule of the layer in very roughly 10^-1 s (C₂H₂N₃* + H₂O → triazole + OH*, +0.6 eV), which may only thin it, as it's crowded. What that leaves can differ from the calculated gap. On Cu(111) no rate is given for the layer's loss by heat. On SiO₂ the inhibitor would react in about 10^2.8 s, so a longer dose or a slightly lower barrier would leave some of it."}}, "run_times": {"about": "Measured hours of all the calculations that this pair draws on, most of which other records share. A card is a GPU.", "programs": ["dft", "dft", "PET-MAD-S 1.6.0", "dft-python", "simple-dftd3 1.7"], "r²SCAN+rVV10": {"core_hours": 1239.02}, "rev-vdW-DF2": {"core_hours": 162.03}, "optB88-vdW": {"core_hours": 176.74}, "HSE06-D3(BJ)": {"core_hours": 51.48, "card_hours": 0.07}, "ωB97M-V": {"core_hours": 156.78, "card_hours": 0.13}, "searches, and other runs": {"core_hours": 647.09, "card_hours": 0.29}}}